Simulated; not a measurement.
{"property": "capture of carriers at a defect's level", "host": "zinc-blende GaAs", "formula": "GaAs", "space_group": "F-43m", "defect": "an interstitial Rh", "symbol": "Rh_i", "level": "(+1/0)", "series": ["Capture at the levels of Rh_i in zinc-blende GaAs", "Capture at the (+1/0) level of Rh_i in zinc-blende GaAs, alone and with a neighbouring defect", "Capture at the (+1/0) level of interstitials in zinc-blende GaAs", "Capture at the (+1/0) level of interstitial Rh, in several hosts"], "method": "Every value is calculated by DFT, and not measured, in our plane-wave PAW DFT code. Each is under its method's name: the screened hybrid HSE06; DD-r²SCAN, which is r²SCAN with a share of 1/ε∞ = 0.086 of unscreened exact exchange; the middle-range hybrid HISS; or plain r²SCAN, whose gap is too narrow. The cell has 216 sites, on r²SCAN's lattice, with one mean-value k-point and smooth cutoffs centred on 360 eV (HSE06 and HISS) and 450 eV (DD-r²SCAN and r²SCAN). The defect's runs and the band edges take large frozen cores for As. Each charge's start came from a search of many sites, shapes and spins in r²SCAN and HSE06. HSE06 relaxed those starts. To find two states that a downhill path joins, one charge's structure is then given the other charge and relaxed. Each method relaxed both states at those spins, and followed each along the line through the minima, with closed shells kept unpolarised. Lower electronic states were searched for at both minima's structures, and not at the other points. The points take a looser SCF tolerance than the default, which moved a test's energy by under 0.2 meV. Where the carrier leaves its orbital on the defect, the difference of the two curves is extended as a straight line. Levels have Kumagai and Oba's correction (Phys. Rev. B 89, 195205), and count from that method's own band edges. The ions beyond the cell are added, as a second vibration that a point charge displaces, to the relaxation energies, Huang–Rhys factors, light, barriers and cross-sections. Cross-sections follow Alkauskas, Yan and Van de Walle (Phys. Rev. B 90, 075202), on each method's anharmonic curves. All take HSE06's electron–phonon coupling with the bands within 26 meV of the edge, uncorrected for the cell's charge, and a point charge's Sommerfeld factor at HSE06's harmonic mean mass. That analysis is by our own code. There is no spin–orbit coupling, dispersion term, vibrational entropy or narrowing of the gap by vibrations.", "lab_check": {"result": "This kind missed most of the marks that were set before it was compared with measurements. Only its levels passed. The figures are HSE06's, mostly for Si, Ge and GaN, and no gate oxide or silicon nitride was checked.", "levels": "Passed in HSE06 and DD-r²SCAN, and missed in the other two. 55 of 57 were found, and missed by 0.13 eV on average (10% of the gap), and by up to 0.67. DD-r²SCAN's missed by 0.13, HISS's by 0.18 and r²SCAN's by 0.28. Differences within a host missed by 0.14 eV, which is 90% of their mean size, though those over 0.2 eV had the right sign in 93% of pairs. The only three in oxides (Ga₂O₃ and ZnO) were all about 0.4 eV too shallow (34 to 71% of their depth). HSE06's gaps of GaN and AlN are 8% too narrow, and the other hybrids' 5 to 16% too wide. Oxides' gaps may be further off.", "relaxation_energies": "Missed. 20 were too large by 0.17 eV on average (53% of the measured mean), as an offset and not a factor, and the other hybrids' were larger still. In GaN about 0.07 eV of that comes from how the measured ones are defined. Changes within a host were good to 28%, and those over 0.1 eV had the right sign in 96% of pairs. Ten phonon energies were 37% too low, largely as they leave out the ions beyond the cell.", "light": "Missed. All 16 energies were too low, by 0.45 eV on average (17%; DD-r²SCAN's missed by 12% and HISS's by 11%) and by up to 1.3 in ZnO, though changes over 0.2 eV within a host all had the right sign. Ten widths in GaN were within 11% on average, but their order was unreliable.", "cross_sections": "Missed badly. 30 of 44 got a value. The 16 that release under three times their relaxation energy were off by a median factor of 10, and by up to 10⁵. The other 14 were off by a median factor of about 6,000, and by up to 10¹⁰ or more, nearly all too low, as were all 7 at attractive centres.", "barriers": "Missed. The cross-sections' own had a value for only 11, which missed by 0.02 eV on average, or as much as their size. Of the 16 classical barriers on the curves, 8 were under 0.1 eV, and the rest were 0.12 to 2.3 eV. So a high barrier or a small cross-section here doesn't show that the real capture is slow."}, "known_error": "A random sample, of 69 levels of 25 defects, was repeated in HSE06 in a cell about twice as large, at one k-point. In gaps over 2 eV the levels moved by 0.3% of the gap on average, the relaxation energies by 1.5% of their mean and the barriers by 5% of theirs. In narrower gaps those were 1.3%, 7% and 27%, the last mostly in a few cases. Cross-sections typically moved under twofold, but at worst by over 10⁵ (in Ge). By the later, fuller set of those repeats, about one in nine distances between the minima, and one in seven Huang–Rhys factors, moved by 10% or more. Searching 26 crossings in all coordinates changed their barriers by about 20% of their mean, and lowered 5 by over 0.1 eV. In a small cell, VASP's HSE06 repeated 172 sums of the two relaxation energies to 0.3% of their mean in the wider gaps, and to 0.5% in the narrower. In one more it ended in another electronic state, and was 55% higher. A barrier that rests on an extended curve is rough. Searching 47 defects again, with three times the random moves, found a state that was over 0.1 eV lower at 5 of their 154 stable charges (3%), all in oxides.", "definitions": "Q is the mass-weighted distance along the straight line from the higher charge's minimum (x = 0) to the lower's (x = 1). A charge's relaxation energy is its energy at the other's structure above its own minimum. Its phonon energy is from the cell's curvature along Q about that minimum, and its Huang–Rhys factor counts the phonons in its relaxation. A barrier on the curves is the least classical energy at which the two states meet, with the carrier at its band's edge. Tunnelling or a crossing off the line can make a real activation energy far lower, and a repulsive centre's field adds to it. Marcus's is (released − λ)²/4λ, for the mean relaxation energy λ, where the two are within twofold. A capture is inverted if it releases more than the final charge's relaxation energy. Light's energies are vertical ones, between the level and that band's edge. They're given where they lie in the gap and both charges keep the carrier on the defect, and don't show that it glows. A width is at half height, for a Gaussian. It takes one vibration along the line for all those in the cell, and so is narrower than they would give wherever soft and stiff ones both take part. A cross-section is for direct capture by many phonons alone, into one final structure, and is the coefficient over √(3kT/m), with the density-of-states mass. It leaves out capture through excited or hydrogen-like states, other vibrations, Auger capture and light, so a real one can be far larger. The carrier is taken to be in its band, though many oxides trap holes by themselves. A host's atom between the sites, with an empty site beside it, has sometimes just swung aside by about 1 Å, with its bonds whole. A small v is a vacancy.", "notes_with_values_in_HSE06_unless_they_name_another_method": ["Some of these results are doubtful; see the notes after them."], "band_gap_eV": {"HSE06": 1.35, "DD-r²SCAN": 1.35, "HISS": 1.72, "r²SCAN": 0.96}, "level_above_valence_band_eV": {"HSE06": 0.78, "DD-r²SCAN": 0.81, "HISS": 1.01, "r²SCAN": 0.59}, "distance_between_the_minima_u½Å": {"HSE06": 3.94, "DD-r²SCAN": 4.06, "HISS": 3.28, "r²SCAN": 4.15}, "longest_move_of_an_atom_Å": {"HSE06": 0.21, "DD-r²SCAN": 0.23, "HISS": 0.18, "r²SCAN": 0.23}, "part_of_each_relaxation_energy_from_ions_beyond_the_cell_eV": 0.01, "states": [{"charge": 1, "net_spin_μB": 2, "structure_in_HSE06": "One Rh lies between the sites, with 4 Ga at 2.59 Å and 6 As at 2.84 Å.", "relaxation_energy_eV": {"HSE06": 0.23, "DD-r²SCAN": 0.24, "HISS": 0.22, "r²SCAN": 0.22}, "phonon_energy_meV": {"HSE06": 11, "DD-r²SCAN": 11, "HISS": 13, "r²SCAN": 10}, "Huang_Rhys_factor": {"HSE06": 20.0, "DD-r²SCAN": 20.0, "HISS": 16.0, "r²SCAN": 20.0}}, {"charge": 0, "net_spin_μB": 1, "structure_in_HSE06": "One Rh lies between the sites, with 4 Ga at 2.49 to 2.60 Å and 6 As at 2.72 to 3.20 Å.", "relaxation_energy_eV": {"HSE06": 0.15, "DD-r²SCAN": 0.15, "HISS": 0.15, "r²SCAN": 0.13}, "phonon_energy_meV": {"HSE06": 9, "DD-r²SCAN": 10, "HISS": 11, "r²SCAN": 9}, "Huang_Rhys_factor": {"HSE06": 14.0, "DD-r²SCAN": 14.0, "HISS": 13.0, "r²SCAN": 13.0}}], "electron_capture": {"reaction": "Rh_i(+1) + e⁻ → Rh_i(0)", "centre": "attractive", "energy_released_eV": {"HSE06": 0.57, "DD-r²SCAN": 0.54, "HISS": 0.71, "r²SCAN": 0.37}, "barrier_rests_on_an_extended_curve_in": "DD-r²SCAN and r²SCAN", "barrier_on_the_curves_eV": {"HSE06": "not found, as the level stops moving", "DD-r²SCAN": "0.4 to 0.7, by where the extension begins", "HISS": "not found, as the level stops moving", "r²SCAN": "0.2 to 0.4, by where the extension begins"}, "Marcus's_barrier_eV": {"HSE06": 0.2, "DD-r²SCAN": 0.16, "HISS": 0.37, "r²SCAN": 0.06}, "emitted_light_eV": {"HSE06": 0.43, "DD-r²SCAN": 0.39, "HISS": 0.56, "r²SCAN": 0.24}, "its_width_at_0_K_eV": {"HSE06": 0.08, "DD-r²SCAN": 0.08, "HISS": 0.09, "r²SCAN": 0.07}, "absorbed_light_that_frees_the_carrier_eV": {"HSE06": 0.8, "DD-r²SCAN": 0.77, "HISS": 0.94, "r²SCAN": 0.59}, "no_cross_section": "The curves give none."}, "hole_capture": {"reaction": "Rh_i(0) + h⁺ → Rh_i(+1)", "centre": "neutral", "energy_released_eV": {"HSE06": 0.78, "DD-r²SCAN": 0.81, "HISS": 1.01, "r²SCAN": 0.59}, "barrier_rests_on_an_extended_curve_in": "HSE06, DD-r²SCAN, HISS and r²SCAN", "barrier_on_the_curves_eV": {"HSE06": 0.38, "DD-r²SCAN": 0.39, "HISS": 0.62, "r²SCAN": 0.18}, "Marcus's_barrier_eV": {"HSE06": 0.46, "DD-r²SCAN": 0.5, "HISS": 0.89, "r²SCAN": 0.25}, "emitted_light_eV": {"HSE06": 0.55, "DD-r²SCAN": 0.58, "HISS": 0.78, "r²SCAN": 0.37}, "its_width_at_0_K_eV": {"HSE06": 0.13, "DD-r²SCAN": 0.13, "HISS": 0.14, "r²SCAN": 0.12}, "absorbed_light_that_frees_the_carrier_eV": {"HSE06": 0.92, "DD-r²SCAN": 0.96, "HISS": 1.16, "r²SCAN": 0.71}, "doubts_on_the_cross_section": "In HSE06 the capture releases over three times its relaxation energy, where one vibration gives far too little, and other routes usually take over. The coupling is that of one of several orbitals of nearly the same energy, so the carrier's own may differ.", "direct_multiphonon_cross_section_at_300_K_cm²": {"HSE06": 2.6e-19, "DD-r²SCAN": 1.2e-19, "HISS": 1.1e-22, "r²SCAN": 9.6e-17}, "its_range_among_the_hybrids_in_decades": 3.4, "in_HSE06": {"coupling_eV_per_u½Å": 0.01, "coupling_taken_at": "Rh_i(+1)", "Sommerfeld_factor_at_300_K": 1.0, "coefficient_at_300_K_cm³_per_s": 4e-12, "cross_section_cm²": {"150 K": 4.9e-22, "450 K": 6.3e-18}, "its_activation_energy_near_300_K_eV": 0.22}}, "agreement_between_methods": {"the_level_lies": {"in the gap's upper half": "HSE06, DD-r²SCAN, HISS and r²SCAN"}, "the_electron's_capture_is": {"inverted": "HSE06, DD-r²SCAN, HISS and r²SCAN"}, "the_hole's_capture_is": {"inverted": "HSE06, DD-r²SCAN, HISS and r²SCAN"}, "range_of_λ_among_the_hybrids_as_percent_of_its_mean": 2}, "atoms_in_HSE06": {"orbital_that_takes_the_carrier": "By Löwdin's projections at x = 0.5 and one k-point, which can make like atoms differ, it has 57% on Rh1 (mostly d), and 4% on the half of the atoms that is furthest from the defect.", "bonds_and_near_distances_that_change_most_Å_from_+1_to_0": ["As5–Rh1 2.842 → 3.195", "As2–Rh1 2.836 → 2.715", "Ga3–Rh1 2.593 → 2.485", "Ga1–Rh1 2.587 → 2.488", "Ga2–As5 2.506 → 2.462", "Ga4–As5 2.506 → 2.462"], "columns": "atom | place at x = 0, in Å from the defect's middle | move to x = 1, in Å | moments at x = 0 and 1, in μB | Bader charges likewise", "nearest_atoms": ["Rh1 | 0.00 0.00 0.00 | 0.01 -0.01 -0.21 | 1.22 0.69 | -0.06 -0.29", "Ga1 | -1.49 1.49 -1.49 | 0.01 -0.01 -0.05 | 0.02 0.01 | 0.81 0.81", "Ga2 | 1.50 1.49 1.50 | -0.11 -0.11 0.00 | 0.02 0.01 | 0.81 0.82", "Ga3 | 1.50 -1.50 -1.49 | -0.01 0.01 -0.05 | 0.02 0.01 | 0.81 0.81", "Ga4 | -1.49 -1.50 1.50 | 0.11 0.11 0.00 | 0.02 0.01 | 0.81 0.82", "As1 | -2.84 0.00 0.00 | 0.02 0.02 -0.01 | 0.05 0.03 | -0.79 -0.79", "As2 | 0.00 0.00 -2.84 | 0.00 0.00 -0.09 | 0.05 -0.01 | -0.79 -0.76", "As3 | 0.00 2.84 0.00 | -0.02 -0.02 -0.01 | 0.05 0.03 | -0.79 -0.79", "As4 | 0.00 -2.84 0.00 | 0.02 0.02 -0.01 | 0.05 0.03 | -0.79 -0.79", "As5 | 0.00 0.00 2.84 | 0.00 0.00 0.14 | 0.05 -0.01 | -0.79 -0.78", "As6 | 2.84 0.00 0.00 | -0.02 -0.02 -0.01 | 0.05 0.03 | -0.79 -0.79"]}, "curves_in_HSE06": {"columns": "x | Q in u½Å | the cell's energy in eV above its own minimum, of Rh_i(+1) | of Rh_i(0). Brackets mark a point that the curve leaves out, as one charge's electrons are changing their state there or before it, and a dash one that wasn't obtained.", "points": ["-2.31 | -9.12 | 2.711 | (2.710)", "-1.91 | -7.52 | 1.498 | 1.578", "-1.42 | -5.61 | 0.682 | 0.849", "-0.78 | -3.09 | 0.170 | 0.391", "0.00 | 0.00 | 0.000 | 0.130", "0.25 | 0.99 | 0.014 | 0.077", "0.50 | 1.97 | 0.056 | 0.036", "0.75 | 2.96 | 0.124 | 0.010", "1.00 | 3.94 | 0.216 | 0.000", "1.96 | 7.75 | 0.796 | 0.188", "2.67 | 10.54 | (1.437) | 0.636", "3.39 | 13.35 | – | 1.423", "4.11 | 16.21 | – | 2.619"]}, "host_crystal": {"primitive_cell_Å": ["2.8340 -2.8341 0.0000", "-2.8340 0.0000 -2.8340", "2.8340 2.8341 0.0000"], "supercell_matrix": [[3, 6, 3], [3, 0, 3], [3, 0, -3]], "nearest_image_Å": 17, "means_over_directions_in_r²SCAN": {"optical_permittivity": 11.67, "static_permittivity": 13.6, "mean_longitudinal_optical_phonon_meV": 36}, "masses_of_one_band_and_valley_in_HSE06": {"electron": {"density_of_states": 0.061, "harmonic_mean": 0.061}, "hole": {"density_of_states": 0.58, "harmonic_mean": 0.13}}}, "notes_on_the_results": {"notes_with_values_in_HSE06_unless_they_name_another_method": ["In HSE06 and HISS the level stops moving along the line before it reaches the conduction band. An excited state, which an extended curve may follow, or other motions could still take it there, so this doesn't show that electrons are captured slowly.", "In this host bonds that should be equal can come out slightly unequal. "]}, "run_times": ["HSE06 relaxation and search for lower electronic states in our DFT code, 3 runs (217 atoms): 38 to 88 s each on one H100.", "HSE06 in our DFT code: both charges' relaxations, the points of both curves, and the searches for lower electronic states (217 atoms): 472 s on one H100.", "HSE06 relaxation of the perfect supercell, and band edges in the primitive cell, in our DFT code (216 atoms): 17 s on one H200.", "HSE06 electron–phonon couplings with the band edges in our DFT code (217 atoms): 335 s on one H100.", "DD-r²SCAN in our DFT code: both charges' relaxations, the points of both curves, and the searches for lower electronic states (217 atoms): 633 s on one H100.", "DD-r²SCAN relaxation of the perfect supercell, and band edges in the primitive cell, in our DFT code (216 atoms): 23 s on one H100.", "HISS in our DFT code: both charges' relaxations, the points of both curves, and the searches for lower electronic states (217 atoms): 600 s on one H100.", "HISS relaxation of the perfect supercell, and band edges in the primitive cell, in our DFT code (216 atoms): 28 s on one H200.", "r²SCAN in our DFT code: both charges' relaxations, the points of both curves, and the searches for lower electronic states (217 atoms): 3,609 s on 32 vCPUs (AMD EPYC 9755).", "r²SCAN relaxation of the perfect supercell, and band edges in the primitive cell, in our DFT code (216 atoms): 41 s on 32 vCPUs (AMD EPYC)."]}